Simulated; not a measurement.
{"formula": "RbBaDyBr6", "space_group": "P-31c", "property": "orbital make-up of the electronic states", "method": {"name": "r²SCAN+rVV10, with Löwdin's projections of the states", "program": "our DFT code", "known_error": "In our tests on 61 crystals, our DFT code and VASP agreed within 0.05 eV on a centre and 1 point on a share nine times in ten, but another choice of orbitals often changes a share by 10 to 60% of itself, and typically moves a centre by 0.1 eV, or by 0.3 for an early metal's d and 0.7 for a metal's p."}, "notes": ["Our DFT code projects the states on free atoms' orbitals, made orthogonal by Löwdin's method, and our own script averages over energy, so counts and shares are approximate.", "A shell's centre is the mean energy of the middle 80% of its filled states, over all its element's atoms, and its marks are the means around their 10% and 90% points. Its count includes its share of the bonds, so a formally empty shell has one too.", "Energies are from the valence-band top, and states are counted down to −17 eV. A shell may have gaps between its marks, so its centre is a mean and needn't be a level. Weight in a distant band can pull a mark far out, and the centre too.", "The shares of the highest filled and the lowest empty state are means over any states that are degenerate with them. Those within 0.3 eV can differ, since a flatter band nearby can outweigh that state.", "The rest of the states lies in shells that aren't named, such as most elements' outer s, or in no orbital, as between the atoms. Most metals' empty p shells aren't projected on, so their neighbours' counts and shares take in part of that weight.", "The empty d shell of Ba is projected on for the shares, and not for the counts.", "The d shells of Ba and Dy are wide enough to take in part of the neighbours' states, so their weight in the filled states can be too high.", "These states are calculated without spin–orbit coupling, which would split Ba 5p, Br 4p and Rb 4p.", "The remaining notes are on the crystal's structure and ground state.", "Dy is calculated as trivalent, with its 4f electrons held in the core, so their moment and levels are left out. Its PAW file is pslibrary's, regenerated with an added f projector that was set by agreement with VASP.", "The gap in r²SCAN+rVV10 is usually too narrow, but the 4f levels that are left out, above all Pr's and Tb's, can really lie inside a wide gap, and make the real one narrower still."], "structure": {"cell": {"a": 7.943, "c": 13.219}, "sites": [["Rb", "2b", 0, 0, 0], ["Ba", "2c", "1/3", "2/3", 0.25], ["Dy", "2d", "2/3", "1/3", 0.25], ["Br", "12i", 0.0397, 0.3869, 0.6279]], "relaxed_in": "r²SCAN+rVV10", "starting_structure": "a calculated one from the Alexandria database"}, "values": {"filled_shells": {"Rb 4p": {"electrons_per_atom": 6.0, "centre_eV": -8.88, "lower_mark_eV": -8.9, "upper_mark_eV": -8.8}, "Ba 5p": {"electrons_per_atom": 6.0, "centre_eV": -11.05, "lower_mark_eV": -11.7, "upper_mark_eV": -11.0}, "Dy 5d": {"electrons_per_atom": 1.7, "centre_eV": null, "lower_mark_eV": null, "upper_mark_eV": -1.1}, "Br 4p": {"electrons_per_atom": 5.6, "centre_eV": -1.01, "lower_mark_eV": -1.9, "upper_mark_eV": -0.3}}, "shares_within_0.3_eV_of_the_valence_band_top_percent": {"Br 4p": 98, "Ba 5d": 1, "the rest": 1}, "shares_within_0.3_eV_of_the_conduction_band_bottom_percent": {"Dy 5d": 73, "Br 4p": 10, "Ba 5d": 9, "the rest": 9}, "shares_of_the_highest_filled_state_percent": {"Br 4p": 99, "the rest": 1}, "shares_of_the_lowest_empty_state_percent": {"Dy 5d": 63, "Ba 5d": 17, "Br 4p": 8, "the rest": 12}}, "ground_state": {"method": "r²SCAN+rVV10", "program": "our DFT code", "energy_above_hull_meV_per_atom": 65, "magnetic_order_without_4f_moments": "none"}, "notes_on_the_results": {"notes": ["Part of Dy 5d lies far down, among the s bands, which pull its lower mark down to −13.1 eV, and can pull its centre too, which comes out at −2.67 eV, so neither is given as a value.", "The highest energy at which Rb 4p holds most of the states is −8.84 eV, and the next band begins 6.40 eV above that. The highest energy at which Ba 5p holds most of the states is −10.99 eV, and the next band begins 2.05 eV above that."]}, "run_times": {"this_property": ["Our DFT code, r²SCAN+rVV10 single point with density of states, 2 runs (18 atoms, 48 k-points, 320-point k-mesh for the density of states): 60 to 67 s each on 16 vCPUs (Intel Xeon).", "Of these, the runs added for the analysis of the shells (methods run: r²SCAN+rVV10) used 16 vCPU-minutes.", "Of these, the runs added for the analysis of the band edges (methods run: r²SCAN+rVV10) used 18 vCPU-minutes.", "A calculation may also rest on runs that weren't added for it."]}}